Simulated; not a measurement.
{"formula": "Ca2YMn3O9", "space_group": "Pnma", "property": "electric field gradients and quadrupole couplings", "method": {"name": "r²SCAN+U (U = 1.7 eV on Mn)", "program": "dft", "known_error": "In our tests on 74 crystals, none a known magnet or with a U, 83 quadrupole couplings lay typically 10% from the measured ones, but small ones can be far off, and in four salts with nearly degenerate d orbitals Fe's Mössbauer splittings were mostly 1.6 to 3 times too large."}, "notes": ["The gradients are for atoms at rest. Vzz is the tensor's principal value of largest size. A coupling is the size of eQVzz/h, for the isotope's tabulated quadrupole moment Q (Stone, IAEA, INDC(NDS)-0833, 2021). A site's number counts its element's sites in the structure's order.", "The gradients are those of the magnetic state, whose order, uneven filling of the orbitals or slight distortion can give a site a gradient or an asymmetry that the structure's symmetry forbids. Where it makes a site's atoms differ, the largest is given. An NQR line leaves out the hyperfine field of that order, which would split it.", "The remaining notes are on the crystal's structure and ground state.", "r²SCAN+U can choose the wrong magnetic order, or give one to a crystal that really has none."], "caution": "Some of these results are doubtful; see the notes after them.", "values": {"sites": {"Ca1": {"Vzz_1e21_V_per_m2": -2.84, "asymmetry": 0.07, "isotope": "43Ca", "quadrupole_coupling_size_MHz": 2.8, "highest_NQR_line_MHz": 0.6}, "Ca2": {"Vzz_1e21_V_per_m2": -2.11, "asymmetry": 0.57, "isotope": "43Ca", "quadrupole_coupling_size_MHz": 2.08, "highest_NQR_line_MHz": 0.431}, "Y": {"Vzz_1e21_V_per_m2": -4.46, "asymmetry": 0.77}, "Mn1": {"Vzz_1e21_V_per_m2": -0.76, "asymmetry": 0.25, "Vzz_axis": "at 50° to its shortest bond (to O)", "isotope": "55Mn", "quadrupole_coupling_size_MHz": 6.09, "highest_NQR_line_MHz": 1.8}, "Mn2": {"Vzz_1e21_V_per_m2": 0.26, "asymmetry": 0.52, "Vzz_axis": "at 71° to its shortest bond (to O)", "isotope": "55Mn", "quadrupole_coupling_size_MHz": 2.08, "highest_NQR_line_MHz": 0.596}, "O1": {"Vzz_1e21_V_per_m2": 10.2, "asymmetry": 0.11, "isotope": "17O", "quadrupole_coupling_size_MHz": 6.33, "highest_NQR_line_MHz": 1.9}, "O2": {"Vzz_1e21_V_per_m2": 9.18, "asymmetry": 0.33, "isotope": "17O", "quadrupole_coupling_size_MHz": 5.68, "highest_NQR_line_MHz": 1.67}, "O3": {"Vzz_1e21_V_per_m2": 9.36, "asymmetry": 0.05, "isotope": "17O", "quadrupole_coupling_size_MHz": 5.79, "highest_NQR_line_MHz": 1.74}, "O4": {"Vzz_1e21_V_per_m2": 9.74, "asymmetry": 0.15, "isotope": "17O", "quadrupole_coupling_size_MHz": 6.03, "highest_NQR_line_MHz": 1.8}, "O5": {"Vzz_1e21_V_per_m2": 10.3, "asymmetry": 0.15, "isotope": "17O", "quadrupole_coupling_size_MHz": 6.4, "highest_NQR_line_MHz": 1.91}, "O6": {"Vzz_1e21_V_per_m2": 9.4, "asymmetry": 0.2, "isotope": "17O", "quadrupole_coupling_size_MHz": 5.82, "highest_NQR_line_MHz": 1.73}}}, "structure": {"cell": {"a": 16.201, "b": 7.474, "c": 5.282}, "sites": [["Ca", "4c", 0.0165, 0.25, 0.489], ["Ca", "4c", 0.1812, 0.25, 0.0139], ["Y", "4c", 0.3518, 0.25, 0.4929], ["Mn", "4a", 0, 0, 0], ["Mn", "8d", 0.1673, 0.0012, 0.5028], ["O", "4c", 0.1601, 0.25, 0.5817], ["O", "4c", 0.3248, 0.25, 0.915], ["O", "4c", 0.4937, 0.25, 0.5781], ["O", "8d", 0.0723, 0.5485, 0.7149], ["O", "8d", 0.0986, 0.0328, 0.2095], ["O", "8d", 0.2346, 0.5457, 0.8035]], "relaxed_in": "r²SCAN+U (U = 1.7 eV on Mn)", "starting_structure": "a calculated one from the Materials Project"}, "ground_state": {"method": "r²SCAN+U", "program": "dft", "energy_above_hull_meV_per_atom": 0, "magnetic_order": "ferromagnetic", "kind_of_order_is_decided_in_this_method": false}, "notes_on_the_results": {"notes": ["At Mn2, a coarser mesh of k-points changes the gradient by 9%.", "By Löwdin's projections, Mn1's d orbitals hold 5.01 electrons, and dxy + dx²−y² − (dxz + dyz)/2 − dz² is −0.01, with z along the axis of Vzz; Mn2's d orbitals hold 4.99 electrons, and dxy + dx²−y² − (dxz + dyz)/2 − dz² is +0.01, with z along the axis of Vzz. These counts move charge from anions to cations, so they compare only between sites with like neighbours, and to about 0.03 electron. A positive imbalance makes Vzz more positive, but uneven p orbitals, which aren't counted, often outweigh it.", "At Ca1, Ca2, Y, O1, O2, O3, O4, O5 and O6, a coarser mesh of k-points may change the gradient by up to a quarter, or by 0.04 × 10²¹ V/m² where it is small.", "The remaining notes are on the crystal's structure and ground state.", "The magnetic order is undecided, since the lowest states are too close to rank with confidence.", "The electrons with a U may settle in several states, and this is the lowest that a search found in this cell.", "The ground state's Fermi level lies about 0.7 eV above a gap of about 0.7 eV, with 4 electrons between them for every 60 atoms.", "The crystal comes out as a metal with its U, which suits insulators: a U favours moments, and an order of charges or orbitals that would open a gap can be missed."]}, "run_times": {"this_property": ["r²SCAN+U single point with electric field gradients, 2 runs (60 atoms, spin-polarised): 2.3 min (100 k-points) and 5.0 min (180 k-points) on 16 vCPUs (AMD EPYC).", "r²SCAN+U single point (60 atoms, 140 k-points, spin-polarised): 13 min on 16 vCPUs (Intel Xeon).", "Together these used 5.4 vCPU-hours."]}}